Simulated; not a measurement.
{"formula": "CuAl2", "space_group": "I4/mcm", "property": "the elastic constants, and the bulk, shear and Young's moduli", "method": {"name": "small strains, starting from the crystal as relaxed in vdW-DF-cx", "program": "VASP 6.6.1", "run_in": "vdW-DF-cx", "as_run": ["VASP strained the relaxed crystal, in vdW-DF-cx."], "in_general": "The cell is strained slightly along each independent direction, its atoms are relaxed, and the elastic constants are read from the stresses, in the ground state's own method and magnetic order. The moduli are Hill's means for a dense polycrystal at 0 K. They say how a perfect crystal gives at first, and nothing of when it yields or breaks. Our DFT code, VASP or ABINIT gives the forces and stresses, and our own scripts fit the constants to them. Outside our DFT code they also relax the atoms, and they correct VASP's stress for its cutoff."}, "notes": ["VASP strained the relaxed crystal, in vdW-DF-cx."], "values": {"bulk_modulus_in_GPa": 105, "shear_modulus_in_GPa": 42, "Young's_modulus_in_GPa": 112}, "structure": {"cell": {"a": 6.046, "c": 4.801}, "sites": [["Cu", "4a", 0, 0, 0.25], ["Al", "8h", 0.1579, 0.6579, 0]], "relaxed_in": "vdW-DF-cx", "starting_structure": "a measured one from the Crystallography Open Database"}, "notes_on_the_results": {"notes": ["Elastic constants in GPa (atoms relaxed under strains of about 2%, x along a and y in the plane of a and b): C₁₁ = 185, C₁₂ = 67.0, C₁₃ = 60.0, C₃₃ = 199, C₄₄ = 25.8, C₆₆ = 49.7.", "A polycrystal, by Hill's mean: bulk modulus 105 GPa, shear modulus 42.2 GPa, Young's modulus 112 GPa, Poisson's ratio 0.32."]}, "run_times": {"this_calculation": ["The learned potential PET-OMat, finite-difference Hessian to precondition DFT's relaxation, 4 runs (6 atoms): 16 to 17 s each on 4 vCPUs (AMD EPYC), summing to 67 s.", "VASP, vdW-DF-cx relaxation in a fixed cell for the elastic constants, 4 runs (6 atoms, 14×14×14 k-mesh, 3 steps): 4.0 to 7.7 min each on 16 vCPUs, summing to 24 min.", "Together these used 6.4 vCPU-hours."]}}